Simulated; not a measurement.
{"formula": "K2VSe2S", "space_group": "P-1", "property": "spin–orbit splittings at the band edges", "method": {"name": "r²SCAN with spin–orbit coupling", "program": "dft", "known_error": "In our tests on 11 semiconductors with no atom heavier than tellurium, r²SCAN's split-off energies were typically 5% under the measured ones (in Carrier and Wei, arXiv:cond-mat/0403409), while its gaps are usually too narrow, and its spin splittings have had only one test against measurement (Sakano et al., arXiv:1205.3005)."}, "notes": ["The bands, and so the gap, were made self-consistent with spin–orbit coupling, with no atom moved.", "The crystal has an inversion, which with time reversal keeps every level twofold, so no band's spins are split.", "Coordinates of k are in the reciprocal axes of the conventional cell."], "caution": "The crystal's structure or ground state is in some doubt; see the notes after the results.", "structure": {"cell": {"a": 6.789, "b": 7.247, "c": 8.281, "alpha": 74.79, "beta": 69.12, "gamma": 67.54}, "sites": [["K", "2i", 0.0867, 0.1847, 0.1494], ["K", "2i", 0.344, 0.5656, 0.3118], ["V", "2i", 0.381, 0.0487, 0.664], ["Se", "2i", 0.1603, 0.3663, 0.724], ["Se", "2i", 0.3896, 0.8173, 0.909], ["S", "2i", 0.2774, 0.9447, 0.4862]], "relaxed_in": "r²SCAN+rVV10", "starting_structure": "a guess, made by putting other elements into another crystal's structure, and relaxing or resizing it with learned potentials"}, "values": {"r²SCAN_gap_without_the_coupling_eV": 0.89, "r²SCAN_gap_with_the_coupling_eV": 0.89, "valence_top_at": "near k = (0.46, 0.58, 0.42)", "conduction_bottom_at": "Γ", "valence_spin_splitting_meV": 0, "valence_spin_splitting_coefficient_α_eV_Å": 0, "conduction_spin_splitting_meV": 0, "conduction_spin_splitting_coefficient_α_eV_Å": 0}, "ground_state": {"method": "r²SCAN+rVV10", "program": "dft", "energy_above_hull_meV_per_atom": 2, "magnetic_order": "none"}, "notes_on_the_results": {"notes": ["Without the coupling, neither edge is a threefold level that lies clear of the other bands, so no split-off energy is given.", "The remaining notes are on the crystal's structure and ground state.", "At its size, the gap in r²SCAN+rVV10 is typically 20 to 40% too narrow, by our tests, and can be under half the real one."]}, "run_times": {"this_property": ["r²SCAN single point (12 atoms, 36 k-points): 21 s on 4 vCPUs (Intel Xeon).", "r²SCAN single point (12 atoms, 120 k-points): 16 s on 16 vCPUs (Intel Xeon).", "r²SCAN single point with band energies, 3 runs (12 atoms, 80 k-points): from 12 s (bands at 15 k-points) to 24 s (bands at 203 k-points) on 16 vCPUs (Intel Xeon), summing to 52 s.", "r²SCAN+SOC single point with band energies (12 atoms, 48 k-points, with a search for the band edges over many further k-points): 21 s on 16 vCPUs (Intel Xeon).", "Together these used 25 vCPU-minutes."]}}